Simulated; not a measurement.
{"formula": "Ag6Al5", "space_group": "P-1", "property": "electric field gradients and quadrupole couplings", "method": {"name": "r²SCAN", "program": "dft", "known_error": "In our tests on 74 crystals, 83 quadrupole couplings of various elements lay typically 10% from the measured ones, and within 25% four times in five, though small ones can be far off."}, "notes": ["The gradients are for atoms at rest. Vzz is the tensor's principal value of largest size. A coupling is the size of eQVzz/h, for the isotope's tabulated quadrupole moment Q (Stone, IAEA, INDC(NDS)-0833, 2021). A site's number counts its element's sites in the structure's order."], "caution": "Some of these results are doubtful; see the notes after them.", "values": {"sites": {"Ag1": {"Vzz_1e21_V_per_m2": 2.74, "asymmetry": 0.65}, "Ag2": {"Vzz_1e21_V_per_m2": -1.81, "asymmetry": 0.6}, "Ag3": {"Vzz_1e21_V_per_m2": 2.01, "asymmetry": 0.51}, "Al1": {"Vzz_1e21_V_per_m2": -0.7, "asymmetry": 0.67, "Vzz_axis": "at 33° to its shortest bond (to Ag)", "isotope": "27Al", "quadrupole_coupling_size_MHz": 2.49, "highest_NQR_line_MHz": 0.698}, "Al2": {"Vzz_1e21_V_per_m2": 1.09, "asymmetry": 0.95, "Vzz_axis": "at 85° to its shortest bond (to Ag)", "isotope": "27Al", "quadrupole_coupling_size_MHz": 3.88, "highest_NQR_line_MHz": 1.03}, "Al3": {"Vzz_1e21_V_per_m2": -1.1, "asymmetry": 0.74, "Vzz_axis": "at 15° to its shortest bond (to Ag)", "isotope": "27Al", "quadrupole_coupling_size_MHz": 3.91, "highest_NQR_line_MHz": 1.08}}}, "structure": {"cell": {"a": 4.926, "b": 5.055, "c": 7.415, "alpha": 93.08, "beta": 96.33, "gamma": 99.33}, "sites": [["Ag", "2i", 0.103, 0.188, 0.3736], ["Ag", "2i", 0.2695, 0.5448, 0.0954], ["Ag", "2i", 0.443, 0.9134, 0.8118], ["Al", "1a", 0, 0, 0], ["Al", "2i", 0.1861, 0.3627, 0.7338], ["Al", "2i", 0.3587, 0.7238, 0.456]], "relaxed_in": "r²SCAN", "starting_structure": "a calculated one from the Alexandria database"}, "ground_state": {"method": "r²SCAN", "program": "dft", "energy_above_hull_meV_per_atom": 45, "magnetic_order": "none"}, "notes_on_the_results": {"notes": ["At Al1, a coarser mesh of k-points changes the gradient by 8%.", "By Löwdin's projections, Al1's p orbital along the axis of Vzz holds 0.87 electrons, and the two across it 0.88 each on average; Al2's p orbital along the axis of Vzz holds 0.82 electrons, and the two across it 0.87 each on average; Al3's p orbital along the axis of Vzz holds 0.91 electrons, and the two across it 0.79 each on average. These counts move charge from anions to cations, so they compare only between sites with like neighbours, and to about 0.03 electron. In our tests an imbalance of under 0.2 electron followed the gradient poorly.", "At Ag1, Ag2 and Ag3, a coarser mesh of k-points may change the gradient by up to a quarter, or by 0.04 × 10²¹ V/m² where it is small.", "Where the asymmetry is near 1, Vzz's sign and axis say little.", "The remaining notes are on the crystal's structure and ground state.", "Another structure of this formula, one from Alexandria in space group Cm, lies 8 meV per atom below the crystal."]}, "run_times": {"this_property": ["r²SCAN single point with electric field gradients, 2 runs (11 atoms): 15 s (528 k-points) and 53 s (1,100 k-points) on 16 vCPUs.", "r²SCAN single point (11 atoms, 528 k-points): 24 s on 16 vCPUs (Intel Xeon).", "Together these used 25 vCPU-minutes."]}}